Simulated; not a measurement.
{"formula": "Mn3P2", "space_group": "P-4m2", "property": "magnetic ground state among collinear orders", "method": {"name": "r²SCAN", "program": "dft", "known_error": "On metals of V to Ni other than oxides and halides in our tests, it told rightly whether a magnet has a net moment or is an antiferromagnet in 82 of 96, made strong magnets' net moments 14% too large on average, and gave moments to 13 of 22 that have no magnetic order. Its competing phases and elements may have used any of our builds. Put on one zero, their energies agreed within 0.13 meV per atom in nine of ten, but about one magnetic run in fifty ended in another state."}, "notes": ["The moments are spins alone, and a site's is that within a sphere whose radius is about 0.4 of its atom's shortest bond.", "A label such as Mn1 counts that element's sites, in the structure's order.", "Plain r²SCAN's moments in the antiferromagnetic metals that we tested were about right where the measured ones are large, but 1 to 2 μB too high where those are about 2 μB or less. Plain r²SCAN also gives moments, small or large, to many metals that have no magnetic order.", "r²SCAN's large moments on Mn made several metals' volumes over 5% too large in our tests."], "caution": "Some of these results are doubtful; see the notes after them.", "values": {"magnetic_order": "antiferromagnetic", "kind_of_order_is_decided_in_this_method": true, "net_moment_μB_per_formula_unit": 0.0, "site_moments_μB": {"Mn1": [3.38, -3.38], "Mn2": [3.56, -3.56]}, "list_of_orders": [{"order": "the ground state's order (spins opposed in all of the Mn1–Mn2 pairs at 2.78 Å and all of the Mn2–Mn2 pairs at 3.09 Å)", "energy_meV_per_magnetic_atom": -310}, {"order": "spins opposed in all of the Mn1–Mn2 pairs at 2.78 Å and none of the Mn2–Mn2 pairs at 3.09 Å", "energy_meV_per_magnetic_atom": -218}, {"order": "spins opposed in half of the Mn1–Mn2 pairs at 2.78 Å and all of the Mn2–Mn2 pairs at 3.09 Å", "energy_meV_per_magnetic_atom": -198}, {"order": "parallel spins", "energy_meV_per_magnetic_atom": 0}]}, "structure": {"cell": {"a": 3.477, "c": 6.208}, "sites": [["Mn", "1a", 0, 0, 0], ["Mn", "2g", 0, 0.5, 0.3489], ["P", "2g", 0, 0.5, 0.7358]], "relaxed_in": "r²SCAN", "starting_structure": "a calculated one from the Alexandria database"}, "ground_state": {"method": "r²SCAN", "program": "dft", "energy_above_hull_meV_per_atom": 0}, "notes_on_the_results": {"notes": ["By their coarse meshes of k-points, the list's energies can be several meV off.", "Spins are opposed in all of the Mn1–Mn2 pairs at 2.78 Å and in all of the Mn2–Mn2 pairs at 3.09 Å. The spins form alternating (001) layers, 1.9 to 2.2 Å apart.", "This is the lowest state found from 29 collinear starts. The list's distances and energies, per Mn, are from rougher runs with fewer k-points, on one structure close to the final one. With the two compared states relaxed and with the full k-points, this state lies 139 meV per Mn below parallel spins. The list leaves out further states, from −140 up."]}}